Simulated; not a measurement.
{"formula": "BaVF4", "space_group": "Cmcm", "property": "electric field gradients and quadrupole couplings", "method": {"name": "r²SCAN+U (U = 1 eV on V)", "program": "dft", "known_error": "In our tests on 74 crystals, none a known magnet or with a U, 83 quadrupole couplings lay typically 10% from the measured ones, but small ones can be far off, and in four salts with nearly degenerate d orbitals Fe's Mössbauer splittings were mostly 1.6 to 3 times too large."}, "notes": ["The gradients are for atoms at rest. Vzz is the tensor's principal value of largest size. A coupling is the size of eQVzz/h, for the isotope's tabulated quadrupole moment Q (Stone, IAEA, INDC(NDS)-0833, 2021). A site's number counts its element's sites in the structure's order.", "The gradients are those of the magnetic state, whose order, uneven filling of the orbitals or slight distortion can give a site a gradient or an asymmetry that the structure's symmetry forbids. Where it makes a site's atoms differ, the largest is given. An NQR line leaves out the hyperfine field of that order, which would split it.", "The remaining notes are on the crystal's structure and ground state.", "In our tests on five chlorides and bromides, the gap in r²SCAN with a U was up to 1.5 eV too narrow. We have tested no fluoride, whose gap may be several eV too narrow.", "r²SCAN+U can choose the wrong magnetic order, or give one to a crystal that really has none."], "structure": {"cell": {"a": 4.235, "b": 14.64, "c": 5.887}, "sites": [["Ba", "4c", 0, 0.3518, 0.25], ["V", "4c", 0, 0.0956, 0.25], ["F", "4a", 0, 0, 0], ["F", "4c", 0, 0.5924, 0.25], ["F", "8f", 0, 0.1912, 0.5033]], "relaxed_in": "r²SCAN+U (U = 1 eV on V)", "starting_structure": "a calculated one from the Alexandria database"}, "values": {"sites": {"Ba": {"Vzz_1e21_V_per_m2": 10.6, "asymmetry": 0.59, "isotope": "137Ba", "quadrupole_coupling_size_MHz": 60.4, "highest_NQR_line_MHz": 31.9}, "V": {"Vzz_1e21_V_per_m2": 2.61, "asymmetry": 0.11, "Vzz_axis": "along a (towards a neighbouring F)", "isotope": "51V", "quadrupole_coupling_size_MHz": 3.28, "highest_NQR_line_MHz": 0.702}, "F1": {"Vzz_1e21_V_per_m2": 6.07, "asymmetry": 0.13}, "F2": {"Vzz_1e21_V_per_m2": 6.5, "asymmetry": 0.31}, "F3": {"Vzz_1e21_V_per_m2": 3.15, "asymmetry": 0.49}}}, "ground_state": {"method": "r²SCAN+U", "program": "dft", "energy_above_hull_meV_per_atom": 21, "magnetic_order": "antiferromagnetic"}, "notes_on_the_results": {"notes": ["By Löwdin's projections, V's d orbitals hold 3.52 electrons, and dxy + dx²−y² − (dxz + dyz)/2 − dz² is +0.03, with z along the axis of Vzz. These counts move charge from anions to cations, so they compare only between sites with like neighbours, and to about 0.03 electron. A positive imbalance makes Vzz more positive, but uneven p orbitals, which aren't counted, often outweigh it.", "The remaining notes are on the crystal's structure and ground state.", "The crystal lies 21 meV per atom above another structure of this formula, one built by analogy in space group Cmc2_1."]}, "run_times": {"this_property": ["r²SCAN+U single point with electric field gradients (24 atoms, 120 k-points, spin-polarised): 22 s on 16 vCPUs (AMD EPYC).", "r²SCAN+U single point (24 atoms, 120 k-points, spin-polarised): 36 s on 16 vCPUs (AMD EPYC).", "Together these used 15 vCPU-minutes."]}}